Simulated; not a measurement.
{"formula": "RuAsP", "space_group": "Pmn2_1", "property": "second-order optical susceptibility", "method": {"name": "r²SCAN perturbation theory to third order, for the electrons at low frequency with the ions held", "program": "The DFT code, with our own scripts for the figures over directions", "known_error": "In our tests on CdTe, ZnGeP₂, GaAs and ZnO, whose gaps in r²SCAN are under 1.5 eV, the largest entries were 1.2, 1.2, 1.35 and 3.2 times those measured with infrared light (ZnO's by Zu et al., arXiv:2304.14532), and a smaller entry was far rougher."}, "notes": ["The response has local fields but no excitons, and keeps r²SCAN's own gap, which is about 0.5 eV on its k-mesh, though a mesh can miss the band edges.", "d is half of χ⁽²⁾, in Voigt's notation with x, y and z along a, b and c. Symmetry, and Kleinman's at low frequency, gives the entries that aren't listed, and all change sign in the inverted crystal.", "A powder's d is Kurtz and Perry's root mean square over orientations, which ignores phase matching. The largest d is a size, without its sign."], "caution": "The crystal's structure or ground state is in some doubt; see the notes after the results.", "values": {"powder_d_pm_per_V": 78.4, "largest_d_with_pump_and_harmonic_polarised_alike_pm_per_V": 154, "light_polarised_for_that_d": "along c", "d_pm_per_V": {"d33": -154, "d31": -33.0, "d32": -23.4}, "refractive_indices_for_light_polarised": {"along a": 4.022, "along b": 4.606, "along c": 4.366}, "miller_ratio_pm_per_V": 0.014}, "structure": {"cell": {"a": 2.946, "b": 6.063, "c": 5.273}, "sites": [["Ru", "2a", 0, 0.236, 0], ["As", "2a", 0, 0.6229, 0.1542], ["P", "2a", 0, 0.8838, 0.8204]], "relaxed_in": "r²SCAN", "starting_structure": "a calculated one from the Open Quantum Materials Database"}, "ground_state": {"method": "r²SCAN", "program": "dft", "energy_above_hull_meV_per_atom": 6, "magnetic_order": "none"}, "notes_on_the_results": {"notes": ["Miller's ratio is the powder's d over the cube of the mean linear susceptibility. The run bounds its own numerical error at 0.35 pm/V in an entry of d.", "The remaining notes are on the crystal's structure and ground state.", "In r²SCAN, a gap as narrow as this crystal's is often half the real one, or less."]}, "run_times": {"this_property": ["r²SCAN DFPT Raman tensors and χ⁽²⁾ with their ground state (6 atoms, 160 k-points, 504-point k-mesh for the density and further k-points of its own for the field's response): 4.9 min on 16 vCPUs (Intel Xeon)."]}}